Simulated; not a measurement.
{"formula": "KSb5S8", "space_group": "Pc", "property": "relaxed structure and ground state", "method": {"name": "PBE", "program": "dft", "in_general": "The crystal is relaxed with density functional theory in a plane-wave PAW code, using PBE, a GGA functional, with spin. DFT starts from a learned potential's guess (PET-MAD or PET-OMat) where that lies near the starting structure, and from the starting structure too where the guess goes far. A few collinear magnetic orders are tried wherever a moment survives, and the relaxation keeps the starting symmetry unless such an order lowers it. All this is at 0 K, for perfectly ordered crystals, without zero-point energy, spin–orbit coupling, a Hubbard U or long-range dispersion forces."}, "values": {"volume_Å3_per_atom": 28.05, "density_g_per_cm3": 3.82, "formation_energy_eV_per_atom": -0.405, "band_gap_eV": 1.57, "least_direct_gap_eV": 1.6, "magnetic_order": "none"}, "structure": {"cell": {"a": 8.709, "b": 19.726, "c": 12.624, "beta": 133.59}, "sites": [["K", "2a", 0, 0.0504, 0], ["K", "2a", 0.0576, 0.447, 0.2624], ["Sb", "2a", 0.0846, 0.1293, 0.7397], ["Sb", "2a", 0.2829, 0.2622, 0.2599], ["Sb", "2a", 0.286, 0.2305, 0.5661], ["Sb", "2a", 0.434, 0.3691, 0.059], ["Sb", "2a", 0.5163, 0.0448, 0.4695], ["Sb", "2a", 0.4965, 0.4614, 0.7167], ["Sb", "2a", 0.6821, 0.1528, 0.303], ["Sb", "2a", 0.7093, 0.2162, 0.013], ["Sb", "2a", 0.8673, 0.2867, 0.8158], ["Sb", "2a", 0.9363, 0.3504, 0.5379], ["S", "2a", 0.0657, 0.1628, 0.2238], ["S", "2a", 0.0523, 0.3964, 0.8485], ["S", "2a", 0.0802, 0.1114, 0.544], ["S", "2a", 0.1014, 0.4603, 0.5537], ["S", "2a", 0.2647, 0.2789, 0.7375], ["S", "2a", 0.3046, 0.2273, 0.0851], ["S", "2a", 0.4454, 0.0822, 0.9609], ["S", "2a", 0.4741, 0.4049, 0.264], ["S", "2a", 0.5098, 0.34, 0.6055], ["S", "2a", 0.5241, 0.0375, 0.2787], ["S", "2a", 0.5268, 0.4918, 0.0496], ["S", "2a", 0.6496, 0.1978, 0.4706], ["S", "2a", 0.657, 0.1684, 0.8122], ["S", "2a", 0.8767, 0.3236, 0.0127], ["S", "2a", 0.8966, 0.0193, 0.6927], ["S", "2a", 0.9188, 0.2935, 0.3545]], "relaxed_in": "PBE", "starting_structure": "a calculated one from the Materials Project", "before_relaxation": {"space_group": "Pc", "cell": {"a": 8.375, "b": 19.658, "c": 12.339, "beta": 131.91}, "sites": [["K", "2a", 0, 0.0506, 0], ["K", "2a", 0.0701, 0.4425, 0.2672], ["Sb", "2a", 0.0694, 0.1277, 0.739], ["Sb", "2a", 0.2727, 0.2591, 0.261], ["Sb", "2a", 0.2852, 0.2284, 0.5671], ["Sb", "2a", 0.4382, 0.3729, 0.059], ["Sb", "2a", 0.4984, 0.0451, 0.4709], ["Sb", "2a", 0.4991, 0.4591, 0.72], ["Sb", "2a", 0.6744, 0.1516, 0.2994], ["Sb", "2a", 0.695, 0.2163, 0.0095], ["Sb", "2a", 0.8708, 0.2893, 0.8156], ["Sb", "2a", 0.9265, 0.3507, 0.5367], ["S", "2a", 0.0456, 0.1606, 0.2173], ["S", "2a", 0.0553, 0.4003, 0.8542], ["S", "2a", 0.0817, 0.1117, 0.5479], ["S", "2a", 0.1004, 0.459, 0.5546], ["S", "2a", 0.2536, 0.2793, 0.734], ["S", "2a", 0.3062, 0.2233, 0.0896], ["S", "2a", 0.4256, 0.0807, 0.9591], ["S", "2a", 0.4696, 0.4059, 0.2628], ["S", "2a", 0.5157, 0.341, 0.6089], ["S", "2a", 0.5184, 0.037, 0.2827], ["S", "2a", 0.5389, 0.4934, 0.0532], ["S", "2a", 0.6364, 0.1969, 0.4676], ["S", "2a", 0.6543, 0.1684, 0.8114], ["S", "2a", 0.8676, 0.3228, 0.0107], ["S", "2a", 0.8795, 0.0176, 0.6876], ["S", "2a", 0.9205, 0.2935, 0.3573]]}}, "notes_on_the_results": {"notes": ["Relaxed KSb₅S₈: space group Pc, 56 atoms in the primitive cell, 28.05 Å³ per atom, 3.82 g/cm³", "Neighbours: K1 has 7 S at 3.19 to 3.47 Å [1 more S at 4.06 Å]. K2 has 9 S at 3.29 to 3.90 Å. Sb1 and Sb4 have 4 S (3 at 2.46 to 2.58 and 1 at 3.12 to 3.16 Å) [SbS₃ trigonal pyramid; more S from 3.35 Å]. Sb2 has 5 S at 2.44 to 3.25 Å [1 more S at 3.66 Å]. Sb3 has 5 S at 2.49 to 2.85 Å [SbS₅ square pyramid]. Sb5 and Sb10 have 4 S (3 at 2.46 to 2.57 and 1 at 3.18 to 3.23 Å) [SbS₃ trigonal pyramid; more S from 3.43 Å]. Sb6 has 4 S at 2.48 to 2.82 Å [SbS₄, all to one side, with angles of 80 to 164°]. Sb7 has 5 S (4 at 2.48 to 2.84 and 1 at 3.25 Å) [1 more S at 3.54 Å]. Sb8 has 5 S (3 at 2.44 to 2.57 and 2 at 3.17 to 3.26 Å) [SbS₃ trigonal pyramid; 1 more S at 3.66 Å]. Sb9 has 5 S (3 at 2.54 to 2.55 and 2 at 2.95 to 3.10 Å). S1 and S2 have 2 Sb at 2.49 to 2.55 Å (95 to 103° apart) and 1 K at 3.29 to 3.32 Å. S3 has 3 Sb (1 at 2.47, 1 at 2.72 and 1 at 2.85 Å) and 1 K at 3.23 Å. S4, S10, S11 and S15 have 2 Sb at 2.46 to 2.58 Å (95 to 117° apart) and 2 K at 3.30 to 3.50 Å. S5 has 3 Sb (1 at 2.49, 1 at 2.57 and 1 at 3.17 Å, the nearest two 93° apart). S6 has 4 Sb (1 at 2.44 and 3 at 2.84 to 3.12 Å). S7 has 3 Sb (1 at 2.54, 1 at 2.56 and 1 at 3.26 Å, the nearest two 119° apart). S8 has 4 Sb (2 at 2.46 to 2.74 and 2 at 3.18 to 3.25 Å, the nearest two 92° apart) and 1 K at 3.71 Å. S9 has 3 Sb (1 at 2.54, 1 at 2.72 and 1 at 2.82 Å) and 1 K at 3.90 Å. S12 has 4 Sb (2 at 2.48 to 2.68 and 2 at 3.16 to 3.23 Å, the nearest two 95° apart). S13 has 3 Sb (1 at 2.44, 1 at 2.78 and 1 at 2.95 Å) and 1 K at 3.19 Å. S14 has 3 Sb (1 at 2.54, 1 at 2.57 and 1 at 2.91 Å, the nearest two 97° apart) and 1 K at 3.39 Å. S16 has 4 Sb (2 at 2.48 to 2.67 and 2 at 3.25 to 3.50 Å, the nearest two 91° apart) and 1 K at 3.73 Å. The shortest Sb–Sb distance is 3.67 Å.", "DFT ends in this structure both from the starting structure and from a learned potential's guess.", "Formation energy: −0.405 eV per atom, from bcc K (space group Im-3m), rhombohedral Sb (space group R-3m) and orthorhombic S₈ (space group Fddd).", "Magnetism: no moments survive from a start with parallel spins.", "Band gap (PBE): 1.57 eV, indirect, from a point near k = (0.25, 0, 0.18) to a point near k = (0.43, 0, −0.48). The least direct gap is 1.60 eV, at a point near k = (0.21, 0.03, 0.16). Here k is in the reciprocal axes of the conventional cell."]}, "run_times": {"this_calculation": ["The learned potential PET-MAD, first guess at the structure, which DFT may not use (56 atoms): 15 s on 4 vCPUs (Intel Xeon).", "PBE single point, 3 runs (56 atoms): from 29 s (8 k-points, spin-polarised) to 41 s (24 k-points) on 16 vCPUs (AMD EPYC), summing to 1.7 min.", "PBE relaxation, 2 runs (56 atoms): 26 s (6 k-points, 7 steps) and 1.7 min (8 k-points, 10 steps) on 16 vCPUs.", "PBE single point with band energies, 3 runs (56 atoms, 8 k-points): from 76 s (bands at 32 k-points) to 2.7 min (bands at 74 k-points) on 16 vCPUs, summing to 6.0 min.", "Together these used 2.6 vCPU-hours."]}}